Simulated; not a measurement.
{"formula": "Na3YSc2Se6", "space_group": "C2/m", "property": "relaxed structure and formation energy", "method": {"name": "r²SCAN", "program": "dft", "known_error": "On compounds other than oxides and halides in our tests, it missed measured formation enthalpies by 0.06 eV per atom and volumes by 1.6% on average. Its competing phases and elements may have used any of our builds. Put on one zero, their energies agreed within 0.13 meV per atom in nine of ten, but about one magnetic run in fifty ended in another state."}, "notes": ["A learned potential took the relaxation's first steps, and DFT finished it. No distortion of lower symmetry was looked for, except any that an order of spins or orbitals brings, so the crystal may be unstable against one.", "The hull is built from a list of measured and predicted phases of these elements, in the same method. Most of those were relaxed by a learned potential and then loosely by DFT, which in a few left the potential's cell as it was.", "In our tests the cohesive energies of 22 transition metals missed by 0.4 eV per atom on average, and a compound carries its elements' errors in proportion.", "A label such as Na1 counts that element's sites, in the structure's order.", "Our list of phases has no other structure of this formula, so none was compared.", "The gap in r²SCAN is typically 20 to 30% too narrow, by our tests."], "values": {"formation_energy_eV_per_atom": -1.887, "energy_above_hull_meV_per_atom": 7, "cohesive_energy_eV_per_atom": 4.43, "band_gap_eV": 1.83, "gap_is_direct": false, "least_direct_gap_eV": 2.38, "density_g_per_cm3": 4.18, "volume_Å3_per_atom": 23.87, "magnetic_order": "none", "dimensions_of_bonding": 3, "is_polar": false, "nearest_neighbours_Å": {"Sc–Se": 2.74, "Y–Se": 2.84, "Na–Se": 2.93}, "neighbours": {"Na1": "6 Se (2 at 2.93 and 4 at 3.03 Å) [NaSe₆ octahedron, angles 82 to 98°]", "Na2": "6 Se (2 at 2.95, 2 at 3.01 and 2 at 3.03 Å) [NaSe₆ octahedron, angles 82 to 98°]", "Y": "6 Se (4 at 2.84 and 2 at 2.85 Å) [YSe₆ octahedron, angles 86 to 94°]", "Sc": "6 Se at 2.74 Å [ScSe₆ octahedron]", "Se1": "2 Sc at 2.74 Å, 1 Y at 2.85 Å and 3 Na (1 at 2.93 and 2 at 3.01 Å)", "Se2": "2 Sc at 2.74 Å, 1 Y at 2.84 Å and 3 Na (1 at 2.95 and 2 at 3.03 Å)"}, "shortest_distances_of_other_pairs_Å": {"Na–Na": 3.94, "Sc–Sc": 3.99, "Y–Sc": 3.99}, "lowest_mixture_of_other_formulas": [{"formula": "NaScSe2", "space_group": "R-3m", "share_of_atoms": 0.667, "formation_energy_eV_per_atom": -1.843, "structure_is_by_analogy": true}, {"formula": "NaYSe2", "space_group": "R-3m", "share_of_atoms": 0.333, "formation_energy_eV_per_atom": -1.995, "structure_is_from": "the Materials Project"}], "energy_above_that_mixture_meV_per_atom": 7}, "structure": {"cell": {"a": 6.923, "b": 11.995, "c": 7.275, "beta": 108.55}, "sites": [["Na", "2a", 0, 0, 0], ["Na", "4g", 0, 0.3356, 0], ["Y", "2d", 0, 0.5, 0.5], ["Sc", "4h", 0, 0.1671, 0.5], ["Se", "4i", 0.229, 0, 0.7234], ["Se", "8j", 0.2474, 0.3273, 0.7231]], "relaxed_in": "r²SCAN", "before_relaxation": {"source": "a calculated one from the Alexandria database", "space_group": "C2/m", "cell": {"a": 6.951, "b": 12.044, "c": 7.351, "beta": 108.43}, "sites": [["Na", "2a", 0, 0, 0], ["Na", "4g", 0, 0.3359, 0], ["Y", "2d", 0, 0.5, 0.5], ["Sc", "4h", 0, 0.1672, 0.5], ["Se", "4i", 0.2283, 0, 0.7222], ["Se", "8j", 0.2471, 0.3271, 0.722]]}}, "notes_on_the_results": {"notes": ["Through its 6 Se, each Na shares edges with 6 Na, 2 Y and 4 Sc, and corners with 2 Y and 4 Sc. Through its 6 Se, Y shares edges with 6 Na and 6 Sc, and corners with 6 Na. Through its 6 Se, Sc shares edges with 6 Na, 3 Y and 3 Sc, and corners with 6 Na.", "The formation energy is relative to bcc Na, hcp Y (ferromagnetic in r²SCAN, unlike the real metal; the moments lower that metal by about 40 meV per Y atom), hcp Sc (ferromagnetic in r²SCAN, unlike the real metal; the moments lower that metal by about 40 meV per Sc atom) and trigonal Se.", "No moments survive from a start with parallel spins.", "The band gap is indirect, from Γ to the zone-boundary point k = (0, 1, 0). The least direct gap lies at a point near k = (0.01, 0.76, 0). Here k is in the reciprocal axes of the conventional cell."]}, "run_times": {"relaxation_and_ground_state": ["The learned potential PET-MAD, first guess at the structure, which DFT may not use (12 atoms): 13 s on 4 vCPUs (AMD EPYC).", "r²SCAN single point (12 atoms, 36 k-points, spin-polarised): 25 s on 4 vCPUs (Intel Xeon).", "r²SCAN single point (12 atoms, 180 k-points): 8 s on 16 vCPUs (Intel Xeon).", "r²SCAN relaxation (12 atoms, 36 k-points, 4 steps): 34 s on 4 vCPUs (Intel Xeon).", "r²SCAN single point with band energies (12 atoms, 36 k-points, bands at 64 k-points): 10 s on 16 vCPUs (Intel Xeon).", "r²SCAN single point with band energies, 2 runs (12 atoms, 36 k-points): 25 s (bands at 32 k-points) and 26 s (bands at 15 k-points) on 4 vCPUs (Intel Xeon).", "Together these used 13 vCPU-minutes."]}}